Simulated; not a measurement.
{"formula": "ZrSe2Br2", "space_group": "P-1", "property": "electric field gradients and quadrupole couplings", "method": {"name": "r²SCAN+rVV10", "program": "dft", "known_error": "In our tests on 74 crystals, 83 quadrupole couplings of various elements lay typically 10% from the measured ones, and within 25% four times in five, though small ones can be far off."}, "notes": ["The gradients are for atoms at rest. Vzz is the tensor's principal value of largest size. A coupling is the size of eQVzz/h, for the isotope's tabulated quadrupole moment Q (Stone, IAEA, INDC(NDS)-0833, 2021). A site's number counts its element's sites in the structure's order.", "The remaining notes are on the crystal's structure and ground state.", "The gap in r²SCAN+rVV10 is typically 20 to 30% too narrow, by our tests."], "caution": "Some of these results are doubtful; see the notes after them.", "values": {"sites": {"Zr": {"Vzz_1e21_V_per_m2": 1.72, "asymmetry": 0.95, "isotope": "91Zr", "quadrupole_coupling_size_MHz": 7.31, "highest_NQR_line_MHz": 1.95}, "Se1": {"Vzz_1e21_V_per_m2": 46.7, "asymmetry": 0.02}, "Se2": {"Vzz_1e21_V_per_m2": 47.1, "asymmetry": 0.06}, "Br1": {"Vzz_1e21_V_per_m2": -15.9, "asymmetry": 0.93, "Vzz_axis": "at 89° to its shortest bond (to Zr)", "isotope": "79Br", "quadrupole_coupling_size_MHz": 118, "highest_NQR_line_MHz": 67.2}, "Br2": {"Vzz_1e21_V_per_m2": -16.9, "asymmetry": 0.81, "Vzz_axis": "at 88° to its shortest bond (to Zr)", "isotope": "79Br", "quadrupole_coupling_size_MHz": 126, "highest_NQR_line_MHz": 69.6}}}, "structure": {"cell": {"a": 6.796, "b": 7.089, "c": 7.319, "alpha": 67.98, "beta": 68.22, "gamma": 61.37}, "sites": [["Zr", "2i", 0.1392, 0.2179, 0.0011], ["Se", "2i", 0.0787, 0.5836, 0.6758], ["Se", "2i", 0.2556, 0.468, 0.1191], ["Br", "2i", 0.1762, 0.9847, 0.7596], ["Br", "2i", 0.4056, 0.8578, 0.2406]], "relaxed_in": "r²SCAN+rVV10", "starting_structure": "a calculated one from the Alexandria database"}, "ground_state": {"method": "r²SCAN+rVV10", "program": "dft", "energy_above_hull_meV_per_atom": 0, "magnetic_order": "none"}, "notes_on_the_results": {"notes": ["By Löwdin's projections, Br1's p orbital along the axis of Vzz holds 1.88 electrons, and the two across it 1.74 each on average; Br2's p orbital along the axis of Vzz holds 1.89 electrons, and the two across it 1.74 each on average. These counts move charge from anions to cations, so they compare only between sites with like neighbours, and to about 0.03 electron. In our tests an imbalance of under 0.2 electron followed the gradient poorly.", "Where the asymmetry is near 1, Vzz's sign and axis say little."]}, "run_times": {"this_property": ["r²SCAN+rVV10 single point with electric field gradients (10 atoms, 168 k-points): 6 s on 16 vCPUs (AMD EPYC).", "r²SCAN+rVV10 single point (10 atoms, 168 k-points): 39 s on 16 vCPUs (Intel Xeon).", "Together these used 12 vCPU-minutes."]}}